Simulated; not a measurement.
{"formula": "MnSiON", "space_group": "Pca2_1", "property": "surface energy and work function", "of": {"face": "(1 0 0)", "termination": "Mn, with Si at 0.11 Å beneath it as cut"}, "method": {"name": "r²SCAN on a slab", "program": "dft", "known_error": "In our r²SCAN tests on four faces of Fe and Ni, work functions were 0.25 to 1.0 eV too low, and Fe's mean surface energy matched measurement; other magnets' are untested."}, "notes": ["The slab was started in the crystal's magnetic order, and no other was tried at the face.", "The surface stress is rough: in our test on one face of a metal, it went from 0.8 to 1.9 N/m with the mesh and the thickness.", "The moments are sizes, for each element's outermost atoms, however deep those lie. Each is within a sphere whose radius is about 0.4 of its atom's shortest bond, so a change in that bond at the face changes the value by that alone.", "The cut breaks 7.1 Mn–Mn (2.75 Å) and 7.1 Mn–N (2.09 Å) bonds per nm², for the two new faces together.", "The slab is bare and stoichiometric. A learned potential (PET-OMat) chose its cut and starting positions, from which r²SCAN relaxed it, with its middle held. A reconstruction may have been missed, and no other thickness was tried.", "The remaining notes are on the crystal's structure and ground state.", "r²SCAN can give a metal moments that are too large, or that the real one lacks, and can choose the wrong order."], "caution": "Some of these results are doubtful; see the notes after them.", "values": {"surface_energy_J_per_m2": null, "work_function_eV": 4.83, "tensile_surface_stress_averaged_over_directions_N_per_m": -2.5, "outer_atoms_move_out_from_slab_middle_A": {"Mn": -0.96}, "moment_within_spheres_of_topmost_atoms_μB": {"Mn": 3.53}, "their_moment_within_spheres_in_the_crystal_μB": {"Mn": 3.6}}, "structure": {"cell": {"a": 6.37, "b": 6.754, "c": 4.165}, "sites": [["Mn", "4a", 0.109, 0.1138, 0], ["Si", "4a", 0.0922, 0.6476, 0.0721], ["O", "4a", 0.0731, 0.4306, 0.876], ["N", "4a", 0.0645, 0.1445, 0.4826]], "relaxed_in": "r²SCAN", "starting_structure": "a calculated one from the Open Quantum Materials Database", "slab": {"atoms": 64, "thickness_A": 12.7, "surface_cell": {"a": 4.17, "b": 13.51, "gamma": 90.0}}}, "ground_state": {"method": "r²SCAN", "program": "dft", "energy_above_hull_meV_per_atom": 548, "magnetic_order": "antiferromagnetic"}, "notes_on_the_results": {"notes": ["Relaxed in a learned potential, the crystal would itself distort in this face's cell. That may have lowered the surface energy by up to 0.75 J/m², so it isn't given as a value. The slab's free planes may have distorted too, so its other values are less sure.", "Relaxing moves Si atoms by up to 1.4 Å, so the values are of a face that has rearranged, and may no longer end as it was cut.", "The remaining notes are on the crystal's structure and ground state.", "Started from a learned potential's guess instead, DFT relaxes the crystal into another form, with space group Pca2_1 and 13.12 Å³ per atom, which is 50 meV per atom lower, and which the energy above the hull doesn't count.", "The ground state's bands, in r²SCAN, touch or overlap only slightly, and that functional can close a real gap."]}, "run_times": {"this_property": ["The learned potential PET-OMat, first guess at the structure, which DFT may not use (32 atoms): 12 s on 4 vCPUs (Intel Xeon).", "The learned potential PET-OMat, screening and relaxations of candidate slabs, 5 runs: from 8 s (at most 96 atoms) to 11 min (at most 186 atoms, 6 faces) on 16 vCPUs, summing to 26 min.", "r²SCAN relaxation in a fixed cell, 4 runs (spin-polarised, cell with vacuum): from 4.0 min (64 atoms, 27 k-points, 11 steps) to 32 min (128 atoms, 18 k-points, 20 steps) on 16 vCPUs, summing to 64 min.", "r²SCAN single point, 7 runs (spin-polarised): from 70 s (32 atoms, 576 k-points) to 11 min (128 atoms, 36 k-points, cell with vacuum) on 16 vCPUs, summing to 31 min.", "Together these used 32 vCPU-hours.", "These runs were for 4 cuts of its faces together."]}}